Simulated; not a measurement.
{"formula": "CaLaCuSe2S", "space_group": "Cmcm", "property": "Seebeck coefficient against doping and temperature", "of": {"carriers": "holes"}, "method": {"name": "Boltzmann equation at a constant relaxation time, on HSE06's bands with spin–orbit coupling, as our own script fitted them to its levels and r²SCAN's", "program": "The DFT code and BoltzTraP2 26.3.1", "known_error": "In our only tests with gaps over 1 eV in r²SCAN, on three oxides and TiCoSb, whose gaps reach 2.2 eV, it fell short of all 14 measured coefficients, typically by a third. Our checks add no k-points between the lines that a note describes, so a value can occasionally be off by several times what they show, above all where many bands cross near an edge, as in a supercell."}, "notes": ["Each mass is that of one parabolic band with as many holes and the same conductivity or Seebeck coefficient.", "The values without an axis are for grains of all orientations side by side.", "While one sign of carrier conducts, the coefficient depends on how the relaxation time changes with energy, and not on its length. The second set of values has scattering in proportion to the density of states, which in doped crystals missed measurements by more, nearly always falling short, and sometimes had the wrong sign.", "Doping only moves the Fermi level in the static crystal's bands, which is crude at 10²¹ per cm³. Phonon drag and polarons are left out, and whether the crystal can be so doped or so heated isn't calculated.", "The remaining notes are on the crystal's structure and ground state.", "r²SCAN puts Cu's and Ag's filled d levels too high, so such a compound's gap is typically 0.6 to 1.1 eV too narrow, and can close."], "caution": "Some of these results are doubtful; see the notes after them.", "values": {"net_doping_per_cm3": [1e+18, 1e+19, 1e+20, 1e+21], "seebeck_coefficient_microvolt_per_K": {"300 K": [488, 295, 145, 61], "600 K": [634, 438, 256, 125], "900 K": [722, 524, 332, 170]}, "seebeck_coefficient_with_scattering_by_density_of_states_microvolt_per_K": {"300 K": [409, 215, 61, 13], "600 K": [524, 327, 147, 41], "900 K": [602, 405, 216, 76]}, "seebeck_coefficient_by_axis_microvolt_per_K": {"a": {"300 K": [492, 299, 148, 69], "600 K": [640, 444, 261, 126], "900 K": [723, 525, 333, 166]}, "b": {"300 K": [520, 328, 180, 69], "600 K": [672, 475, 287, 125], "900 K": [735, 537, 342, 158]}, "c": {"300 K": [468, 274, 117, 29], "600 K": [595, 398, 218, 126], "900 K": [704, 506, 319, 192]}}, "conductivity_over_relaxation_time_1e18_per_ohm_m_s": {"300 K": [0.027, 0.26, 2.1, 16], "600 K": [0.02, 0.2, 1.9, 16], "900 K": [0.017, 0.17, 1.6, 14]}, "conductivity_over_relaxation_time_by_axis_1e18_per_ohm_m_s": {"a": {"300 K": [0.028, 0.27, 2.3, 19], "600 K": [0.022, 0.22, 2.1, 18], "900 K": [0.019, 0.19, 1.8, 16]}, "b": {"300 K": [0.017, 0.17, 1.7, 20], "600 K": [0.018, 0.18, 1.8, 19], "900 K": [0.017, 0.17, 1.7, 16]}, "c": {"300 K": [0.035, 0.33, 2.4, 9.6], "600 K": [0.02, 0.2, 1.8, 10], "900 K": [0.015, 0.15, 1.4, 11]}}, "undoped_seebeck_coefficient_microvolt_per_K": {"900 K": -471}, "undoped_seebeck_coefficient_with_scattering_by_density_of_states_microvolt_per_K": {"900 K": -869}, "undoped_seebeck_coefficient_by_axis_microvolt_per_K": {"a": {"900 K": -686}, "b": {"900 K": -220}, "c": {"900 K": -251}}, "undoped_conductivity_over_relaxation_time_1e18_per_ohm_m_s": {"900 K": 6.2e-05}, "undoped_conductivity_over_relaxation_time_by_axis_1e18_per_ohm_m_s": {"a": {"900 K": 9.8e-05}, "b": {"900 K": 4.7e-05}, "c": {"900 K": 4.1e-05}}, "undoped_carriers_of_each_sign_per_cm3": {"900 K": 1000000000000000.0}, "fermi_level_below_the_valence_band_top_eV": {"300 K": [-0.08, -0.02, 0.06, 0.22], "600 K": [-0.24, -0.12, 0.01, 0.2], "900 K": [-0.43, -0.25, -0.06, 0.16]}, "conductivity_mass_in_electron_masses": {"300 K": [1.1, 1.1, 1.3, 1.8], "600 K": [1.4, 1.4, 1.5, 1.8], "900 K": [1.7, 1.7, 1.7, 1.9]}, "seebeck_mass_in_electron_masses": {"300 K": [0.96, 0.98, 1.2, 2.1], "600 K": [1.5, 1.5, 1.7, 2.4], "900 K": [1.9, 2.0, 2.0, 2.4]}, "highest_power_factor_over_relaxation_time_1e10_W_per_m_K2_s": {"300 K": 6.2, "600 K": 24, "900 K": 42}, "doping_at_that_power_factor_per_cm3": {"300 K": 4e+20, "600 K": 1e+21, "900 K": 1e+21}, "seebeck_coefficient_at_that_power_factor_microvolt_per_K": {"300 K": 89, "600 K": 125, "900 K": 170}, "with_a_coefficient_of_at_least_100_microvolt_per_K": {"highest_power_factor_over_relaxation_time_1e10_W_per_m_K2_s": {"300 K": 6.0}, "doping_at_that_power_factor_per_cm3": {"300 K": 3e+20}, "seebeck_coefficient_at_that_power_factor_microvolt_per_K": {"300 K": 101}}, "gap_of_these_bands_eV": 1.83}, "structure": {"cell": {"a": 4.055, "b": 12.943, "c": 10.976}, "sites": [["Ca", "4c", 0, 0.2576, 0.25], ["La", "4a", 0, 0, 0], ["Cu", "4c", 0, 0.5228, 0.25], ["Se", "8f", 0, 0.3496, 0.5848], ["S", "4c", 0, 0.9208, 0.25]], "relaxed_in": "r²SCAN", "starting_structure": "a calculated one from the Open Quantum Materials Database"}, "ground_state": {"method": "r²SCAN", "program": "dft", "energy_above_hull_meV_per_atom": 74, "magnetic_order": "none"}, "notes_on_the_results": {"notes": ["The bands are r²SCAN's, corrected by a fit to HSE06's own levels at 48 k-points. Near the edges the fit misses a point that is left out of it by about 12 meV, on average.", "The bands have a gap of 1.83 eV, against a gap of 1.39 eV in r²SCAN with spin–orbit coupling. HSE06 places f bands only roughly, so these results would be unreliable if the narrow f bands of La lay near a band edge, which this calculation doesn't tell.", "Within 0.3 eV of their top, the valence bands have maxima at Γ (one valley), at Γ (one valley, 0.11 eV lower), at Γ (one valley, 0.27 eV lower) and at a point near k = (0.35, 1, 0) (2 valleys, 0.27 eV lower). Here k is in the reciprocal axes of the conventional cell. Valleys with a barrier of under 15 meV between them count as one. Where two bands cross, the interpolation can make the crossing look like a valley.", "The sums count the calculated bands' states within 1.2 eV of the band edges, with BoltzTraP2's limit on the Fermi function's argument (fd._FD_XMAX) set to 60. For the second set, our script finds the mean squared velocity at each energy in bins of 0.005 meV, on up to eight randomly shifted k-meshes.", "BoltzTraP2 interpolated the bands from 478 k-points that symmetry leaves distinct, and misses further points near the edges by about 1 meV. The crystal's lattice planes lie up to 11.0 Å apart, so each k-point near a band edge was put on a line of 12 across the zone, at right angles to those planes. As a check, the sums were repeated with lines of half as many, and with a Fourier series that is smoother from one line to the next, each time with other random shifts. That changes the given tables of Seebeck coefficients and conductivities by 2% or less, with a coefficient's size taken as at least 86 μV/K and at most 500.", "The undoped values hang on the gap, and the coefficient above all on the assumption that electrons and holes have the same relaxation time. At 900 K they hold only for a perfect crystal, since a real one's defects can outnumber so few carriers. At 300 and 600 K so few carriers cross the gap that they aren't given.", "The highest power factor is sought among the dopings of 10¹⁷ to 10²¹ per cm³ that give the coefficient the carriers' own sign, and leave the Fermi level within 0.5 eV of the gap. At 600 and 900 K it is still rising at one of those limits. At 300 K its coefficient is under 100 μV/K in size, so the carriers' own conduction of heat would leave a poor thermoelectric."]}, "run_times": {"this_property": ["r²SCAN+SOC single point with band energies, 6 runs (12 atoms, 48 k-points): from 14 s (bands at 6 k-points) to 66 s (bands at 45 k-points) on 16 vCPUs (AMD EPYC), summing to 3.9 min.", "Gaussian-process model of a hybrid's correction to the bands, 4 runs: 1 to 2 s each on 4 vCPUs (AMD EPYC), summing to 6 s.", "HSE06+SOC single point with band energies, 3 runs (12 atoms, 12 k-points, light settings): from 2.4 min (bands at 18 k-points) to 2.4 min (bands at 12 k-points) on 16 vCPUs (AMD EPYC), summing to 7.2 min.", "r²SCAN+SOC single point with band energies, 4 runs (12 atoms, 48 k-points): from 30 s (bands at 76 k-points) to 1.7 min (bands at 75 k-points) on 16 vCPUs (Intel Xeon), summing to 4.9 min.", "BoltzTraP2, band interpolation and Boltzmann transport, 3 runs (12 atoms, 9 bands): from 8 s to 8 s (both of those: 478 irreducible k-points) on 4 vCPUs (AMD EPYC), summing to 24 s.", "BoltzTraP2, band interpolation and search for valleys (12 atoms, 9 bands, 183 irreducible k-points): 3 s on 4 vCPUs (AMD EPYC).", "Together these used 4.3 vCPU-hours."]}}